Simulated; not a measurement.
{"formula": "CaNi2P2", "space_group": "I4/mmm", "property": "vacancy", "of": {"defect": "P vacancy", "charge": 0}, "method": {"name": "r²SCAN supercell, relaxed in a fixed cell", "program": "dft", "known_error": "In 25 pure metals the vacancy's energy was 0.3 eV from the measured one on average and up to 1.1 eV off; no alloy or metallic compound was checked, and of magnetic compounds only two oxides, whose O vacancies were 0.3 and 0.9 eV too high."}, "notes": ["It is in a supercell of 60 atoms that repeats every 9.5 Å.", "In the compound the chemical potential of P is at most its element's, and wherever it is lower, the vacancy costs less by as much."], "structure": {"cell": {"a": 3.891, "c": 9.31}, "sites": [["Ca", "2a", 0, 0, 0], ["Ni", "4d", 0, 0.5, 0.25], ["P", "4e", 0, 0, 0.3751]], "relaxed_in": "r²SCAN", "starting_structure": "a calculated one from the Materials Project"}, "values": {"formation_energy_with_its_atom_put_in_its_element_eV": 2.77, "the_same_with_no_atom_moved_eV": 3.13, "element_as": "black P (space group Cmce; measured enthalpies usually start from red P or else from white P, which lies higher)", "change_of_net_moment_muB": 0.0}, "ground_state": {"method": "r²SCAN", "program": "dft", "energy_above_hull_meV_per_atom": 0, "magnetic_order": "none"}, "notes_on_the_results": {"notes": ["Relaxing moves the nearest atoms: 4 Ni by 0.26 Å outwards; 1 P by 0.03 Å outwards.", "A learned potential (PET-OMat) gave DFT its first guess, and found no other low minimum by pushing the atoms around this vacancy."]}, "run_times": {"this_property": ["The learned potential PET-OMat, relaxations of a supercell with a vacancy (59 atoms, 1 defect position): 38 s on 16 vCPUs (AMD EPYC).", "r²SCAN relaxation in a fixed cell, 2 runs (3×3×3 k-mesh): 68 s (60 atoms, 4 steps) and 86 s (59 atoms, 5 steps) on 16 vCPUs (AMD EPYC).", "r²SCAN single point, 4 runs (59 atoms): from 49 s (3×3×3 k-mesh) to 4.4 min (180 k-points) on 16 vCPUs (AMD EPYC), summing to 8.7 min.", "r²SCAN single point, 2 runs (5 atoms): 12 s (324 k-points) and 53 s (2,160 k-points) on 4 vCPUs (AMD EPYC).", "Together these used 3.2 vCPU-hours.", "Its runs, timed or not, include those on the perfect crystal, but not any shared ones behind its element's energy."]}}